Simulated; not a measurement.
{"property": "capture of carriers at a defect's level", "host": "monoclinic HfO₂", "formula": "HfO2", "space_group": "P2_1/c", "defect": "an interstitial O next to an interstitial O", "symbol": "O_i–O_i", "level": "(+1/0)", "method": "Every value is calculated by DFT, and not measured, in our plane-wave PAW DFT code. Each is under its method's name: the screened hybrid HSE06; DD-r²SCAN, which is r²SCAN with a share of 1/ε∞ = 0.22 of unscreened exact exchange; the middle-range hybrid HISS; or plain r²SCAN, whose gap is too narrow. The cell has 144 sites, on r²SCAN's lattice, with one mean-value k-point and smooth cutoffs centred on 510 eV (HSE06 and HISS) and 540 eV (DD-r²SCAN and r²SCAN). Each charge's start came from a search of many sites, shapes and spins in r²SCAN and HSE06, on an earlier build. HSE06 relaxed those starts. To find two states that a downhill path joins, one charge's structure is then given the other charge and relaxed. Each method relaxed both states at those spins, and followed each along the line through the minima, with closed shells kept unpolarised. Lower electronic states were searched for at both minima's structures, and not at the other points. The points take a looser SCF tolerance than the default, which moved a test's energy by under 0.2 meV. Where the carrier leaves its orbital on the defect, the difference of the two curves is extended as a straight line. Levels have Kumagai and Oba's correction (Phys. Rev. B 89, 195205), and count from that method's own band edges. The ions beyond the cell are added, as a second vibration that a point charge displaces, to the relaxation energies, Huang–Rhys factors, light, barriers and cross-sections. Cross-sections follow Alkauskas, Yan and Van de Walle (Phys. Rev. B 90, 075202), on each method's anharmonic curves. All take HSE06's electron–phonon coupling with the bands within 26 meV of the edge, uncorrected for the cell's charge, and a point charge's Sommerfeld factor at HSE06's harmonic mean mass. That analysis is by our own code. There is no spin–orbit coupling, dispersion term, vibrational entropy or narrowing of the gap by vibrations.", "lab_check": {"result": "This kind missed most of the marks that were set before it was compared with measurements. Only its levels passed. The figures are HSE06's, mostly for Si, Ge and GaN, and no gate oxide or silicon nitride was checked.", "levels": "Passed in HSE06 and DD-r²SCAN, and missed in the other two. 55 of 57 were found, and missed by 0.13 eV on average (10% of the gap), and by up to 0.67. DD-r²SCAN's missed by 0.13, HISS's by 0.18 and r²SCAN's by 0.28. Differences within a host missed by 0.14 eV, which is 90% of their mean size, though those over 0.2 eV had the right sign in 93% of pairs. The only three in oxides (Ga₂O₃ and ZnO) were all about 0.4 eV too shallow (34 to 71% of their depth). HSE06's gaps of GaN and AlN are 8% too narrow, and the other hybrids' 5 to 16% too wide. Oxides' gaps may be further off.", "relaxation_energies": "Missed. 20 were too large by 0.17 eV on average (53% of the measured mean), as an offset and not a factor, and the other hybrids' were larger still. In GaN about 0.07 eV of that comes from how the measured ones are defined. Changes within a host were good to 28%, and those over 0.1 eV had the right sign in 96% of pairs. Ten phonon energies were 37% too low, largely as they leave out the ions beyond the cell.", "light": "Missed. All 16 energies were too low, by 0.45 eV on average (17%; DD-r²SCAN's missed by 12% and HISS's by 11%) and by up to 1.3 in ZnO, though changes over 0.2 eV within a host all had the right sign. Ten widths in GaN were within 11% on average, but their order was unreliable.", "cross_sections": "Missed badly. 30 of 44 got a value. The 16 that release under three times their relaxation energy were off by a median factor of 10, and by up to 10⁵. The other 14 were off by a median factor of about 6,000, and by up to 10¹⁰ or more, nearly all too low, as were all 7 at attractive centres.", "barriers": "Missed. The cross-sections' own had a value for only 11, which missed by 0.02 eV on average, or as much as their size. Of the 16 classical barriers on the curves, 8 were under 0.1 eV, and the rest were 0.12 to 2.3 eV. So a high barrier or a small cross-section here doesn't show that the real capture is slow."}, "known_error": "A random sample, of 69 levels of 25 defects, was repeated in HSE06 in a cell about twice as large, at one k-point. In gaps over 2 eV the levels moved by 0.3% of the gap on average, the relaxation energies by 1.5% of their mean and the barriers by 5% of theirs. In narrower gaps those were 1.3%, 7% and 27%, the last mostly in a few cases. Cross-sections typically moved under twofold, but at worst by over 10⁵ (in Ge). By the later, fuller set of those repeats, about one in nine distances between the minima, and one in seven Huang–Rhys factors, moved by 10% or more. Searching 26 crossings in all coordinates changed their barriers by about 20% of their mean, and lowered 5 by over 0.1 eV. In a small cell, VASP's HSE06 repeated 172 sums of the two relaxation energies to 0.3% of their mean in the wider gaps, and to 0.5% in the narrower. In one more it ended in another electronic state, and was 55% higher. A barrier that rests on an extended curve is rough. Searching 61 defects again, with three times the random moves, found a lower state at 7 of their 183 stable charges (4%).", "definitions": "Q is the mass-weighted distance along the straight line from the higher charge's minimum (x = 0) to the lower's (x = 1). A charge's relaxation energy is its energy at the other's structure above its own minimum. Its phonon energy is from the cell's curvature along Q about that minimum, and its Huang–Rhys factor counts the phonons in its relaxation. A barrier on the curves is the least classical energy at which the two states meet, with the carrier at its band's edge. Tunnelling or a crossing off the line can make a real activation energy far lower, and a repulsive centre's field adds to it. Marcus's is (released − λ)²/4λ, for the mean relaxation energy λ, where the two are within twofold. A capture is inverted if it releases more than the final charge's relaxation energy. Light's energies are vertical ones, between the level and that band's edge. They're given where they lie in the gap and both charges keep the carrier on the defect, and don't show that it glows. A width is at half height, for a Gaussian. It takes one vibration along the line for all those in the cell, and so is narrower than they would give wherever soft and stiff ones both take part. A cross-section is for direct capture by many phonons alone, into one final structure, and is the coefficient over √(3kT/m), with the density-of-states mass. It leaves out capture through excited or hydrogen-like states, other vibrations, Auger capture and light, so a real one can be far larger. The carrier is taken to be in its band, though many oxides trap holes by themselves. A host's atom between the sites, with an empty site beside it, has sometimes just swung aside by about 1 Å, with its bonds whole. A small v is a vacancy.", "notes_with_values_in_HSE06_unless_they_name_another_method": ["In this host HSE06 traps a hole with no defect, about 0.11 eV from its band's edge. So a defect binds one only by as much as its level is deeper than that.", "Some of these results are doubtful; see the notes after them."], "band_gap_eV": {"HSE06": 5.72, "DD-r²SCAN": 6.58, "HISS": 6.58, "r²SCAN": 4.59}, "level_above_valence_band_eV": {"HSE06": 1.35, "DD-r²SCAN": 1.77, "HISS": 1.78, "r²SCAN": 0.75}, "distance_between_the_minima_u½Å": {"HSE06": 3.91, "DD-r²SCAN": 3.93, "HISS": 3.97, "r²SCAN": 3.8}, "longest_move_of_an_atom_Å": {"HSE06": 0.42, "DD-r²SCAN": 0.41, "HISS": 0.41, "r²SCAN": 0.42}, "part_of_each_relaxation_energy_from_ions_beyond_the_cell_eV": 0.28, "states": [{"charge": 1, "net_spin_μB": 1, "structure_in_HSE06": "One O lies between the sites, with 1 O at 1.35 Å and 3 Hf at 2.21 to 2.81 Å. One O lies 0.77 Å from a 3-fold site of O, with 1 O at 1.45 Å and 3 Hf at 2.11 to 2.38 Å. Those two atoms are 3.79 Å apart.", "relaxation_is_a_rough_one_from_an_extended_curve_in": "r²SCAN", "relaxation_energy_eV": {"HSE06": 1.37, "DD-r²SCAN": 1.46, "HISS": 1.61, "r²SCAN": 1.08}, "phonon_energy_meV": {"HSE06": 28, "DD-r²SCAN": 29, "HISS": 30, "r²SCAN": 26}, "Huang_Rhys_factor": {"HSE06": 42.0, "DD-r²SCAN": 44.0, "HISS": 48.0, "r²SCAN": 34.0}}, {"charge": 0, "net_spin_μB": 0, "structure_in_HSE06": "One O lies between the sites, with 1 O at 1.44 Å and 3 Hf at 2.11 to 2.59 Å. One O lies 0.75 Å from a 3-fold site of O, with 1 O at 1.45 Å and 3 Hf at 2.19 to 2.32 Å. Those two atoms are 4.58 Å apart.", "relaxation_energy_eV": {"HSE06": 1.48, "DD-r²SCAN": 1.54, "HISS": 1.62, "r²SCAN": 1.29}, "phonon_energy_meV": {"HSE06": 32, "DD-r²SCAN": 32, "HISS": 33, "r²SCAN": 31}, "Huang_Rhys_factor": {"HSE06": 41.0, "DD-r²SCAN": 43.0, "HISS": 44.0, "r²SCAN": 36.0}}], "electron_capture": {"reaction": "O_i–O_i(+1) + e⁻ → O_i–O_i(0)", "centre": "attractive", "energy_released_eV": {"HSE06": 4.37, "DD-r²SCAN": 4.81, "HISS": 4.8, "r²SCAN": 3.83}, "barrier_on_the_curves_eV": {"HSE06": "over 2.5", "DD-r²SCAN": "over 2.5", "HISS": "over 2.5", "r²SCAN": "over 2.5"}, "Marcus's_barrier_eV": {"HSE06": 1.52, "DD-r²SCAN": 1.82, "HISS": 1.57, "r²SCAN": 1.48}, "emitted_light_eV": {"HSE06": 2.89, "DD-r²SCAN": 3.27, "HISS": 3.18, "r²SCAN": 2.54}, "its_width_at_0_K_eV": {"HSE06": 0.49, "DD-r²SCAN": 0.5, "HISS": 0.51, "r²SCAN": 0.47}, "absorbed_light_that_frees_the_carrier_eV": {"DD-r²SCAN": 6.27, "HISS": 6.41}, "doubts_on_the_cross_section": "An attractive centre often captures much faster through its hydrogen-like states.", "direct_multiphonon_cross_section_at_300_K_cm²": {"HSE06": "under 1e-24", "DD-r²SCAN": "under 1e-24", "HISS": "under 1e-24", "r²SCAN": "under 1e-24"}, "in_HSE06": {"coupling_eV_per_u½Å": 0.017, "coupling_taken_at": "O_i–O_i(+1)", "Sommerfeld_factor_at_300_K": 10.0}}, "hole_capture": {"reaction": "O_i–O_i(0) + h⁺ → O_i–O_i(+1)", "centre": "neutral", "energy_released_eV": {"HSE06": 1.35, "DD-r²SCAN": 1.77, "HISS": 1.78, "r²SCAN": 0.75}, "barrier_rests_on_an_extended_curve_in": "HSE06, DD-r²SCAN, HISS and r²SCAN", "barrier_on_the_curves_eV": {"HSE06": 0.0, "DD-r²SCAN": 0.01, "HISS": 0.0, "r²SCAN": 0.04}, "Marcus's_barrier_eV": {"HSE06": 0.0, "DD-r²SCAN": 0.01, "HISS": 0.0, "r²SCAN": 0.04}, "emitted_light_eV": {"DD-r²SCAN": 0.31, "HISS": 0.16}, "absorbed_light_that_frees_the_carrier_eV": {"HSE06": 2.83, "DD-r²SCAN": 3.31, "HISS": 3.39, "r²SCAN": 2.05}, "doubts_on_the_cross_section": "A value over 1.4e-14 cm² passes what s-wave scattering allows at 300 K, so it only shows that the capture is very fast.", "direct_multiphonon_cross_section_at_300_K_cm²": {"HSE06": 2.4e-14, "DD-r²SCAN": 1.9e-14, "HISS": 2.5e-14, "r²SCAN": 8.8e-15}, "its_range_among_the_hybrids_in_decades": 0.1, "in_HSE06": {"coupling_eV_per_u½Å": 0.022, "coupling_taken_at": "O_i–O_i(+1)", "Sommerfeld_factor_at_300_K": 1.0, "coefficient_at_300_K_cm³_per_s": 1.6e-07, "cross_section_cm²": {"150 K": 4e-14, "450 K": 1.7e-14}, "its_activation_energy_near_300_K_eV": -0.02}}, "agreement_between_methods": {"the_level_lies": {"in the gap's lower half": "HSE06, DD-r²SCAN, HISS and r²SCAN"}, "the_lower_barrier_on_the_curves_is": {"the hole's": "HSE06, DD-r²SCAN, HISS and r²SCAN"}, "the_electron's_capture_is": {"inverted": "HSE06, DD-r²SCAN, HISS and r²SCAN"}, "the_hole's_capture_is": {"not inverted": "HSE06 and r²SCAN", "inverted": "DD-r²SCAN and HISS"}, "range_of_λ_among_the_hybrids_as_percent_of_its_mean": 13}, "atoms_in_HSE06": {"orbital_that_takes_the_carrier": "By Löwdin's projections at x = 0.5 and one k-point, which can make like atoms differ, it has 45% on O2 (mostly p), 17% on O6 (mostly p), 13% on O3 (mostly p) and 11% on O5 (mostly p), and 2% on the half of the atoms that is furthest from the defect.", "bonds_and_near_distances_that_change_most_Å_from_+1_to_0": ["Hf6–O2 2.811 → 2.275", "O2–O5 2.20 → 2.51", "Hf6–O3 2.354 → 2.224", "Hf5–O2 2.486 → 2.594", "Hf2–O2 2.208 → 2.106", "Hf4–O1 2.375 → 2.276", "O10–Hf7 2.293 → 2.199"], "columns": "atom | place at x = 0, in Å from the defect's middle | move to x = 1, in Å | moments at x = 0 and 1, in μB | Bader charges likewise", "nearest_atoms": ["O1 | 0.08 1.66 -0.90 | -0.02 0.09 -0.07 | 0.00 0.00 | -0.72 -0.73", "O2 | -0.08 -1.66 0.90 | 0.29 0.24 0.19 | 0.54 0.00 | -0.32 -0.68", "O3 | 0.13 -0.44 0.36 | 0.17 0.18 -0.12 | 0.15 0.00 | -0.65 -0.77", "O4 | -0.56 2.84 -0.34 | -0.02 0.03 0.03 | 0.00 0.00 | -0.73 -0.72", "Hf1 | -1.60 0.85 0.08 | 0.04 -0.01 -0.01 | 0.00 0.00 | 2.74 2.75", "O5 | -0.10 -3.02 -0.83 | -0.04 0.03 -0.01 | 0.16 0.00 | -1.26 -1.35", "Hf2 | 1.62 -1.91 -0.48 | -0.07 0.02 0.02 | 0.00 0.00 | 2.76 2.76", "O6 | -0.14 -0.97 3.04 | -0.14 0.15 0.24 | 0.10 0.00 | -1.29 -1.34", "Hf3 | 1.54 3.44 -0.38 | -0.01 0.00 0.00 | 0.00 0.00 | 2.77 2.77", "Hf4 | -0.95 2.98 -2.59 | 0.00 0.01 -0.01 | 0.00 0.00 | 2.78 2.77", "O7 | -0.66 -3.77 1.95 | 0.03 0.07 -0.03 | 0.00 0.00 | -1.35 -1.35", "Hf5 | -1.78 -2.18 2.64 | 0.05 0.04 0.02 | 0.00 0.00 | 2.79 2.78", "O8 | 0.28 1.55 -3.42 | 0.00 0.00 -0.01 | 0.00 0.00 | -1.35 -1.35", "O9 | -2.52 -0.68 1.25 | 0.03 0.00 -0.01 | 0.00 0.00 | -1.39 -1.40", "O10 | 2.54 -0.73 1.20 | 0.12 0.02 0.01 | 0.00 0.00 | -1.41 -1.41", "Hf6 | 1.12 0.46 2.30 | -0.06 -0.12 -0.05 | 0.01 0.00 | 2.77 2.77", "Hf7 | 3.74 0.82 0.01 | -0.01 -0.01 0.00 | 0.00 0.00 | 2.77 2.77", "O11 | -0.54 -0.28 5.58 | -0.05 -0.06 0.14 | 0.01 0.00 | -1.35 -1.35"]}, "curves_in_HSE06": {"columns": "x | Q in u½Å | the cell's energy in eV above its own minimum, of O_i–O_i(+1) | of O_i–O_i(0). Brackets mark a point that the curve leaves out, as one charge's electrons are changing their state there or before it, and a dash one that wasn't obtained.", "points": ["-1.26 | -4.93 | 2.597 | 5.683", "-0.94 | -3.66 | 1.406 | 4.092", "-0.63 | -2.45 | 0.613 | 2.876", "-0.32 | -1.27 | 0.158 | 1.951", "0.00 | 0.00 | 0.000 | 1.194", "0.25 | 0.98 | 0.085 | 0.733", "0.50 | 1.96 | 0.323 | 0.363", "0.75 | 2.93 | 0.678 | 0.102", "1.00 | 3.91 | (1.082) | 0.000", "1.30 | 5.09 | (1.533) | 0.199", "1.51 | 5.91 | – | 0.639", "1.72 | 6.75 | – | 1.444", "1.92 | 7.53 | – | 2.654"]}, "host_crystal": {"primitive_cell_Å": ["5.1136 0.0000 -0.0068", "0.0000 5.1816 0.0000", "-0.8647 0.0000 5.2237"], "supercell_matrix": [[-1, 2, -1], [1, 2, 1], [2, -1, -1]], "nearest_image_Å": 12.4, "means_over_directions_in_r²SCAN": {"optical_permittivity": 4.55, "static_permittivity": 17.6, "mean_longitudinal_optical_phonon_meV": 83}, "masses_of_one_band_and_valley_in_HSE06": {"electron": {"density_of_states": 1.6, "harmonic_mean": 1.3}, "hole": {"density_of_states": 3.1, "harmonic_mean": 2.7}}}, "notes_on_the_results": {"notes_with_values_in_HSE06_unless_they_name_another_method": ["This O_i–O_i(0) lies 0.28 eV above the lowest that was found at that charge, which is no longer the defect as it's named. The level between the two charges' lowest states is at 1.07 eV from the valence band's edge.", "In the search for starts this pair at 0 lay above its separated parts at every Fermi level, so there it isn't bound, and would last only while they can't move.", "In HSE06 and HISS the carrier changes its orbital on the defect between the minima. The curves keep to one orbital, so barriers beyond that change are less sure.", "In DD-r²SCAN the curves leave out one or more points at or between the minima, from where the energy or slope breaks from their trend, so barriers beyond that are less sure."]}, "run_times": ["HSE06 relaxation and search for lower electronic states in our DFT code, 4 runs (146 atoms): 33 to 44 s each on one H100.", "HSE06 in our DFT code: both charges' relaxations, the points of both curves, and the searches for lower electronic states (146 atoms): 245 s on one H100.", "HSE06 relaxation of the perfect supercell, and band edges in the primitive cell, in our DFT code (144 atoms): 19 s on one H200.", "HSE06 electron–phonon couplings with the band edges in our DFT code (146 atoms): 162 s on one H100.", "DD-r²SCAN in our DFT code: both charges' relaxations, the points of both curves, and the searches for lower electronic states (146 atoms): 286 s on one H100.", "DD-r²SCAN relaxation of the perfect supercell, and band edges in the primitive cell, in our DFT code (144 atoms): 17 s on one H200.", "HISS in our DFT code: both charges' relaxations, the points of both curves, and the searches for lower electronic states (146 atoms): 268 s on one H100.", "HISS relaxation of the perfect supercell, and band edges in the primitive cell, in our DFT code (144 atoms): 49 s on one H200.", "r²SCAN in our DFT code: both charges' relaxations, the points of both curves, and the searches for lower electronic states (146 atoms): 1,229 s on 32 vCPUs (AMD EPYC 9755).", "r²SCAN relaxation of the perfect supercell, and band edges in the primitive cell, in our DFT code (144 atoms): 20 s on 32 vCPUs (AMD EPYC)."]}